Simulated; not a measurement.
{"formula": "KHg2CoO4", "space_group": "I222", "property": "magnetic ground state among collinear orders", "method": {"name": "r²SCAN+U (U = 2.3 eV on Co)", "program": "dft", "known_error": "On oxides and halides with a U in our tests, it told rightly whether a magnet has a net moment or is an antiferromagnet in 158 of 184, missed measured ordered moments by 0.3 μB on average, and gave an order to 10 of 11 that really have none. Its competing phases and elements may have used any of our builds. Put on one zero, their energies agreed within 0.13 meV per atom in nine of ten, but about one magnetic run in fifty ended in another state."}, "notes": ["The moments are spins alone, and a site's is that within a sphere whose radius is about 0.4 of its atom's shortest bond.", "The values with spin–orbit coupling rest on a further run, with no atom moved and the spins started along c. All the others leave it out.", "In our tests on oxides, the gap in r²SCAN with a U missed measured ones by 0.5 eV on average, and was about as often too wide as too narrow."], "caution": "Some of these results are doubtful; see the notes after them.", "structure": {"cell": {"a": 5.7, "b": 6.226, "c": 7.309}, "sites": [["K", "2a", 0, 0, 0], ["Hg", "4j", 0, 0.5, 0.2005], ["Co", "2c", 0, 0, 0.5], ["O", "8k", 0.1893, 0.1603, 0.3409]], "relaxed_in": "r²SCAN+U (U = 2.3 eV on Co)", "starting_structure": "a calculated one from the Alexandria database"}, "values": {"magnetic_order": "ferromagnetic", "kind_of_order_is_decided_in_this_method": true, "net_moment_μB_per_formula_unit": 4.0, "magnetisation_T": 0.36, "site_moments_μB": {"Co": 2.83, "O": 0.19}, "with_spin_orbit": {"sizes_of_spin_moments_μB": {"Co": 2.83, "O": 0.19}, "net_spin_moment_μB_per_formula_unit": 4.0}, "without_it_on_the_same_k_points": {"sizes_of_spin_moments_μB": {"Co": 2.83, "O": 0.19}, "net_spin_moment_μB_per_formula_unit": 4.0}, "list_of_orders": [{"order": "parallel spins", "energy_meV_per_magnetic_atom": 0}, {"order": "spins opposed in 1/4 of the Co–Co pairs at 5.58 Å, none at 5.70 Å and half at 7.31 Å", "energy_meV_per_magnetic_atom": 1.0}, {"order": "spins opposed in half of the Co–Co pairs at 5.58 Å, none at 5.70 Å and all at 7.31 Å", "energy_meV_per_magnetic_atom": 2.0}, {"order": "spins opposed in half of the Co–Co pairs at 5.58 Å, none at 5.70 Å and none at 7.31 Å", "energy_meV_per_magnetic_atom": 2.0}, {"order": "spins opposed in all of the Co–Co pairs at 5.58 Å, none at 5.70 Å and none at 7.31 Å", "energy_meV_per_magnetic_atom": 4.3}]}, "ground_state": {"method": "r²SCAN+U", "program": "dft", "energy_above_hull_meV_per_atom": 75}, "notes_on_the_results": {"notes": ["By their coarse meshes of k-points, the list's energies can be several meV off.", "This is the lowest state found from nine collinear starts. The list's distances and energies, per Co, are from rougher runs with fewer k-points, on the structure relaxed from parallel spins. With the full k-points, and relaxed only where that promised a gain, the best other state of short period (spins opposed in half of the pairs at 5.58 Å, none at 5.70 Å and all at 7.31 Å) lies 2.0 meV per Co higher. An order that turns over less often, as with two layers up and two down, or unevenly, as with one spin in four, lies closer to parallel spins, at +1.0 meV per Co with the full k-points, but isn't counted as the best other state. The list leaves out further states, from +7.6 up.", "The electrons with a U may settle in several states, and this is the lowest that a search found in this cell."]}}